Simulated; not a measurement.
{"material": "amorphous SiO₂/largely crystalline HfO₂ with an oxide layer of 50% Pr and 50% Ti, at 3.6×10¹⁴ cations/cm²", "family": "thinner and thicker dipole layers between amorphous silica and largely crystalline hafnia", "design": {"dopant": "Pr", "codopant": "Ti", "share": 50, "cations": 4}, "added_cations_1e14_per_cm2": {"Pr": 1.81, "Ti": 1.81}, "method": "Learned potentials made this structure. NEP89 quenched the two films, and PET-MAD relaxed them, and then, with every mass set to 25 u, melted the middle of the stack at 5000 K, held it at 3200 K for 4.5 ps, cooled it to 1400 K in 9 ps and then to 100 K, and relaxed it. r²SCAN in our DFT code at 500 eV (PAW, Γ point, dipole correction) then relaxed it for up to 12 steps, towards 0.12 eV/Å. Atoms tagged 0 stayed where the potentials put them, and those tagged 2 moved as one body. The undoped stacks' and crystalline oxides' values were calculated beforehand in our DFT code, with the same PAW files. A threshold shift is the vacuum step of a blank, which is the same stack with a layer of HfO₂, less this stack's. The learned potential is poor for open 4f shells, so it melted La in place of Pr, and only the DFT relaxation tells the two apart. There Pr is trivalent, with its 4f electrons held in the core, so their levels are left out of the gap. The blank's layer has as many cations as this one. What HSE06 adds to the blank is taken from a blank with eight. No cell was tested for whether bonds still join the silica to the hafnia.", "check_against_measurements": "At this dose the method failed its check. With La, Al and Y, mean shifts from the blank were 0.165 V off, where predicting no shift gives 0.166, though the three came out in the measured order. From the stack with no layer, which wasn't the check's zero, they were 0.05 V off. The measured values were interpolated or scaled from other doses, and the other elements and quantities are unchecked at this one. No measured shift was compared for Pr. Measured with Ti alone, in other stacks: about +0.25 V for 1 nm of its oxide (Maeng et al., Applied Physics Letters 96, 082905, 2010).", "limits": "There is no silicon channel, gate metal or fixed charge, and the layer was put at the interface by hand. The potentials have no explicit long-range electrostatics. PET-MAD's energies favour large dipoles more than r²SCAN's do, so it probably exaggerates differences between layers. The slab's free faces can set its gap. The melt's height is fixed by an assumed volume for each oxide, which the added thickness mostly repeats.", "note": "This is one small glass. Its step scatters from glass to glass by 0.6 to 1.2 V, depending on the layer, so only the mean of many is a prediction. A state's shares are as our DFT code divides it among the atoms, and another division would give other shares.", "caution": "Some of these results are doubtful; see the notes after them.", "zero_of_the_shifts": "The blank only adds HfO₂ to HfO₂, which should shift nothing, yet its vacuum step lies 0.21 ± 0.05 V from that of the stack with no layer, for an unknown cause. So the zero of these shifts is unsure by about that much, and those from the blank were mostly more negative than the measured ones.", "threshold_shift_of_all_cells_V": {"mean": -0.266, "standard_error": 0.067, "cells": 128, "mean_from_the_stack_with_no_layer": -0.053}, "r2SCAN": {"vacuum_step_hafnia_less_silica_eV": -1.874, "slab_gap_eV": 3.208, "highest_filled_state_shares": {"Si": 0.0, "O": 0.93, "Hf": 0.07, "Pr": 0.0, "Ti": 0.0}, "lowest_empty_state_shares": {"Si": 0.0, "O": 0.2, "Hf": 0.05, "Pr": 0.0, "Ti": 0.75}, "threshold_shift_V": 0.218, "largest_force_left_eV_per_angstrom": 0.459, "dopants": {"Pr": {"effective_coordination_number": 4.77, "oxygen_bond_angstrom": 2.356, "share_of_its_oxygens_on_Si": 0.44, "share_of_its_oxygens_on_Hf": 0.67}, "Ti": {"effective_coordination_number": 5.26, "oxygen_bond_angstrom": 1.934, "share_of_its_oxygens_on_Si": 0.36, "share_of_its_oxygens_on_Hf": 0.73}}, "Si_O_Si_bridges": 43, "oxygens_on_one_Si": 10, "O_O_bonds": 0}, "structure_from_the_learned_potentials": {"cell_angstrom": [10.5, 10.5, 28.0], "elements": "Si O O Si O O Si O O O O O O O O O O O Si Si O Si O O O O Si Si O O Si O O Si Si O Si O Si Si O O O O Si Si O O O O O O O Si Si O O O Si Si Si O O Si O O O Si O O O Si O O O O Hf O O O O Hf O O O O Hf O O O O O O Hf O Hf O O Hf O O O O Hf Hf Hf Hf Hf O Hf Hf Hf Hf O Hf Hf Hf O Hf O O O O Hf O Hf O O O O O O O O O O Hf O O Hf O Hf O O Pr O Ti O Pr O O O O Ti O", "tags": "00100110100011011001000010011011101100100111100001101101110010010111010111121121111211222212122221221222112121112122112211122111221212221122211211111111111", "positions_angstrom": [[9.808, 4.388, 6.13], [6.827, 3.411, 7.924], [6.994, 7.049, 11.765], [0.954, 9.727, 6.577], [6.502, 7.398, 5.581], [4.958, 6.816, 9.99], [2.925, 4.442, 9.274], [2.878, 5.903, 8.486], [8.597, 7.59, 9.88], [0.759, 0.532, 5.592], [5.803, 4.938, 6.133], [9.678, 7.114, 7.585], [2.671, 0.027, 14.295], [4.69, 1.246, 12.159], [9.866, 4.404, 7.745], [3.243, 8.494, 9.269], [9.598, 1.471, 11.995], [4.779, 7.23, 7.418], [6.358, 0.833, 6.565], [8.719, 0.256, 11.293], [8.28, 4.0, 5.736], [10.03, 7.358, 6.022], [0.396, 3.266, 5.637], [7.738, 0.859, 7.464], [6.322, 4.674, 10.276], [0.888, 8.255, 5.896], [6.811, 3.658, 6.327], [8.497, 7.662, 11.475], [2.97, 9.726, 11.634], [4.859, 0.7, 7.281], [0.01, 4.246, 9.217], [1.549, 6.23, 12.664], [5.053, 5.678, 12.427], [3.263, 0.778, 7.716], [5.838, 3.513, 9.213], [3.067, 4.54, 10.86], [3.914, 7.117, 8.761], [10.159, 9.804, 7.599], [5.759, 0.907, 11.001], [6.037, 6.415, 6.776], [4.265, 3.652, 8.743], [7.288, 2.434, 14.648], [5.983, 2.099, 9.962], [1.516, 3.682, 8.965], [5.842, 6.022, 11.063], [0.844, 1.93, 6.442], [7.196, 6.24, 7.935], [6.655, 10.052, 5.584], [10.175, 5.834, 5.455], [5.3, 2.518, 16.417], [0.25, 5.592, 10.164], [2.39, 1.992, 7.005], [9.544, 6.659, 12.209], [6.26, 1.548, 15.489], [7.415, 8.677, 5.978], [8.91, 9.208, 11.865], [9.496, 3.356, 10.178], [3.15, 0.665, 9.334], [9.21, 0.554, 8.111], [8.287, 7.394, 8.353], [9.5, 3.103, 11.802], [6.299, 2.237, 5.72], [8.869, 8.301, 5.334], [3.603, 9.81, 10.148], [10.222, 1.77, 7.642], [8.285, 3.733, 12.694], [7.192, 0.583, 11.668], [7.887, 3.926, 14.294], [7.6, 8.695, 7.621], [9.022, 0.326, 9.706], [2.43, 9.941, 7.245], [0.302, 5.68, 11.799], [0.86, 5.481, 16.754], [3.594, 6.088, 14.662], [2.636, 5.284, 18.898], [6.254, 8.944, 22.655], [6.414, 4.213, 17.452], [4.278, 7.994, 16.923], [2.756, 8.947, 22.657], [7.083, 0.584, 16.528], [8.087, 8.692, 17.373], [1.086, 1.414, 18.439], [7.974, 5.579, 17.17], [4.5, 6.541, 20.652], [2.704, 3.192, 15.278], [6.693, 5.004, 14.602], [4.499, 2.543, 22.228], [9.752, 6.505, 22.613], [1.002, 9.266, 20.843], [2.752, 3.692, 22.666], [9.825, 5.358, 18.885], [6.25, 1.25, 22.599], [5.106, 0.754, 14.65], [2.753, 10.381, 21.123], [0.995, 1.295, 20.643], [6.254, 10.382, 21.126], [4.498, 1.291, 20.643], [2.72, 7.843, 18.985], [9.754, 10.385, 21.129], [9.754, 8.949, 22.661], [9.966, 7.947, 18.895], [4.503, 9.264, 20.837], [8.003, 1.294, 20.647], [4.504, 7.797, 22.233], [2.788, 9.208, 17.55], [6.24, 9.05, 16.945], [1.0, 2.543, 22.233], [2.487, 4.265, 17.069], [6.247, 3.692, 22.656], [0.94, 6.791, 18.476], [8.178, 7.112, 18.556], [7.885, 1.284, 18.439], [8.005, 7.798, 22.234], [6.145, 7.776, 18.598], [6.251, 5.132, 21.132], [2.751, 5.133, 21.139], [4.456, 6.628, 18.515], [0.603, 3.149, 17.601], [1.003, 7.799, 22.238], [9.75, 1.253, 22.604], [6.132, 5.305, 19.058], [3.06, 2.475, 17.913], [6.232, 2.647, 18.803], [9.752, 5.135, 21.14], [8.006, 6.543, 20.651], [3.296, 1.349, 15.743], [9.761, 0.627, 18.802], [6.261, 0.066, 18.977], [8.003, 4.017, 20.846], [8.007, 9.266, 20.841], [4.504, 5.068, 17.099], [2.753, 6.504, 22.609], [9.195, 4.206, 15.236], [2.748, 1.25, 22.594], [1.002, 4.019, 20.851], [6.256, 6.502, 22.604], [5.454, 6.688, 14.235], [1.714, 0.457, 16.755], [4.498, 4.014, 20.841], [8.001, 2.546, 22.233], [9.75, 3.694, 22.665], [4.667, 1.413, 18.605], [2.74, 0.175, 19.078], [0.998, 6.546, 20.656], [2.124, 7.807, 14.391], [5.232, 10.01, 10.318], [9.629, 4.435, 17.087], [1.455, 8.062, 16.633], [3.091, 4.368, 13.02], [4.368, 8.465, 13.585], [8.324, 3.041, 17.524], [4.376, 0.068, 17.069], [0.264, 4.068, 12.296], [4.02, 10.217, 13.13], [6.437, 7.991, 15.291]]}, "structure_after_r2SCAN": {"cell_angstrom": [10.5, 10.5, 28.0], "elements": "Si O O Si O O Si O O O O O O O O O O O Si Si O Si O O O O Si Si O O Si O O Si Si O Si O Si Si O O O O Si Si O O O O O O O Si Si O O O Si Si Si O O Si O O O Si O O O Si O O O O Hf O O O O Hf O O O O Hf O O O O O O Hf O Hf O O Hf O O O O Hf Hf Hf Hf Hf O Hf Hf Hf Hf O Hf Hf Hf O Hf O O O O Hf O Hf O O O O O O O O O O Hf O O Hf O Hf O O Pr O Ti O Pr O O O O Ti O", "tags": "00100110100011011001000010011011101100100111100001101101110010010111010111121121111211222212122221221222112121112122112211122111221212221122211211111111111", "positions_angstrom": [[9.808, 4.388, 6.13], [6.827, 3.411, 7.924], [6.925, 7.027, 11.704], [0.954, 9.727, 6.577], [6.502, 7.398, 5.581], [4.85, 6.8, 10.08], [2.932, 4.443, 9.237], [2.878, 5.903, 8.486], [8.6, 7.589, 9.873], [0.759, 0.532, 5.592], [5.803, 4.938, 6.133], [9.678, 7.114, 7.585], [2.832, -0.222, 14.149], [4.643, 1.104, 12.115], [9.866, 4.404, 7.745], [3.239, 8.508, 9.172], [9.602, 1.416, 11.97], [4.779, 7.23, 7.418], [6.358, 0.833, 6.565], [8.695, 0.208, 11.277], [8.28, 4.0, 5.736], [10.03, 7.358, 6.022], [0.396, 3.266, 5.637], [7.738, 0.859, 7.464], [6.247, 4.668, 10.318], [0.888, 8.255, 5.896], [6.811, 3.658, 6.327], [8.416, 7.624, 11.459], [3.044, 9.528, 11.571], [4.859, 0.7, 7.281], [0.024, 4.202, 9.181], [1.479, 6.221, 12.524], [5.044, 5.595, 12.599], [3.263, 0.778, 7.716], [5.828, 3.519, 9.221], [3.104, 4.556, 10.797], [3.914, 7.117, 8.761], [10.159, 9.804, 7.599], [5.742, 0.884, 10.961], [6.037, 6.415, 6.776], [4.265, 3.652, 8.743], [7.523, 2.187, 14.319], [5.969, 2.091, 9.947], [1.532, 3.664, 8.935], [5.74, 5.985, 11.158], [0.844, 1.93, 6.442], [7.196, 6.24, 7.935], [6.655, 10.052, 5.584], [10.175, 5.834, 5.455], [5.47, 2.292, 15.979], [0.171, 5.56, 10.108], [2.39, 1.992, 7.005], [9.459, 6.599, 12.179], [6.483, 1.302, 15.141], [7.415, 8.677, 5.978], [8.845, 9.167, 11.862], [9.537, 3.248, 10.09], [3.148, 0.657, 9.338], [9.21, 0.554, 8.111], [8.287, 7.394, 8.353], [9.511, 3.032, 11.702], [6.299, 2.237, 5.72], [8.869, 8.301, 5.334], [3.634, 9.775, 10.086], [10.222, 1.77, 7.642], [8.262, 3.73, 12.484], [7.175, 0.57, 11.635], [7.988, 3.748, 14.107], [7.6, 8.695, 7.621], [9.012, 0.291, 9.697], [2.43, 9.941, 7.245], [0.207, 5.652, 11.729], [0.962, 5.407, 16.423], [3.23, 5.782, 14.752], [2.903, 5.15, 18.436], [6.465, 8.789, 22.298], [6.675, 4.082, 17.022], [4.415, 7.766, 16.498], [2.967, 8.792, 22.3], [7.319, 0.411, 16.225], [8.282, 8.558, 17.019], [1.314, 1.344, 18.088], [8.222, 5.47, 16.868], [4.712, 6.387, 20.296], [2.818, 2.956, 14.903], [6.771, 4.661, 14.706], [4.71, 2.389, 21.872], [9.964, 6.35, 22.257], [1.214, 9.111, 20.487], [2.964, 3.537, 22.309], [10.049, 5.194, 18.587], [6.461, 1.096, 22.243], [5.4, 0.329, 14.407], [2.964, 10.226, 20.766], [1.206, 1.141, 20.287], [6.466, 10.227, 20.77], [4.71, 1.136, 20.286], [2.952, 7.716, 18.679], [9.965, 10.231, 20.773], [9.965, 8.794, 22.304], [10.128, 7.8, 18.613], [4.715, 9.109, 20.481], [8.214, 1.14, 20.29], [4.716, 7.643, 21.876], [2.987, 9.068, 17.249], [6.437, 8.902, 16.587], [1.211, 2.389, 21.877], [2.663, 4.244, 16.557], [6.459, 3.538, 22.3], [1.117, 6.675, 18.164], [8.352, 6.993, 18.225], [8.106, 1.147, 18.082], [8.217, 7.643, 21.877], [6.309, 7.68, 18.253], [6.462, 4.977, 20.776], [2.962, 4.978, 20.782], [4.672, 6.477, 18.169], [0.87, 3.065, 17.197], [1.214, 7.645, 21.882], [9.962, 1.098, 22.247], [6.309, 5.161, 18.669], [3.329, 2.383, 17.47], [6.432, 2.51, 18.372], [9.964, 4.98, 20.783], [8.217, 6.389, 20.295], [3.525, 1.201, 15.468], [9.994, 0.533, 18.436], [6.48, -0.059, 18.646], [8.215, 3.863, 20.49], [8.218, 9.112, 20.484], [4.843, 5.085, 16.558], [2.964, 6.35, 22.253], [9.362, 4.053, 14.927], [2.96, 1.096, 22.238], [1.213, 3.864, 20.495], [6.467, 6.347, 22.247], [5.271, 6.4, 14.548], [1.923, 0.338, 16.466], [4.709, 3.86, 20.484], [8.212, 2.391, 21.877], [9.961, 3.54, 22.309], [4.873, 1.28, 18.265], [2.95, 0.07, 18.739], [1.21, 6.392, 20.299], [2.045, 7.728, 14.198], [5.263, 9.984, 10.232], [9.855, 4.314, 16.761], [1.545, 7.99, 16.446], [2.916, 4.314, 12.918], [4.31, 8.117, 13.598], [8.567, 2.907, 17.197], [4.594, -0.129, 16.79], [0.261, 4.024, 12.217], [4.172, 9.91, 13.027], [6.618, 7.721, 15.024]]}, "notes_on_the_results": {"known_limit": "Where our DFT code holds a lanthanide's 4f shell in the core, it uses pslibrary's PAW files with an added f projector. That projector was set by agreement with VASP, so a repeat in VASP isn't wholly independent. "}, "run_times": ["melt and quench of 2 cells with the learned potential PET-MAD, 64 runs (155 atoms): 2,982 to 7,378 s each on 4 vCPUs (AMD EPYC, Intel Xeon).", "r²SCAN relaxation in our DFT code, 128 runs (155 atoms): 131 to 1,157 s each on 16 vCPUs (AMD EPYC, Intel Xeon).", "HSE06 single point in our DFT code, 4 runs (155 atoms): 582 to 663 s each on 16 vCPUs (AMD EPYC)."]}